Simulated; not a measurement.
{"property": "core-level binding energies and their shifts (XPS)", "surface": "fluorinated monoclinic HfO₂(-111), with 18.3 F per nm²", "species": "SiH3(NiPr2) ((diisopropylamino)silane), adsorbed whole. 1 of its H is bonded to 1 Hf of the surface. Within the slab 1 Hf–F bond opened.", "structure_from": "r²SCAN+rVV10 in our DFT code relaxed it, after a search with a learned potential. It's the lowest structure found in which the adsorbate stays whole, and its reactions, which may lead lower, weren't searched for. In that functional it lies at -0.91 eV from the clean slab and the free adsorbate.", "series": ["Core levels after adsorption of the monoaminosilanes on fluorinated monoclinic HfO₂(-111), with 18.3 F per nm², changing the amino group", "Core levels after adsorption of SiH3(NiPr2) on fluorinated crystalline oxides, changing the oxide", "Core levels after adsorption of SiH3(NiPr2) on monoclinic HfO₂(-111), changing how the surface is ended"], "slab": "The slab was cut from the bulk crystal, with 3 trilayers, of which the lowest is held. Some of the top layer's O were each exchanged for two F, at places that were sought with the learned potential PET-MAD and ranked in r²SCAN+rVV10. That layer is an oxyfluoride, with about a quarter of the F below the surface. Its back has the same ending, which is held too. Here its cell has 48 F, 36 Hf, 48 O, Si, 17 H, 6 C and N in all, on 1.31 nm², which makes 0.76 of the added species per nm². The clean face is metastable, as a rearranged form of a slab of 132 atoms lies about 2.0 eV lower in r²SCAN+rVV10.", "definition": "A binding energy is the energy that takes one electron out of that atom's core shell, with the other electrons relaxed and the nuclei held, as in the main line of an X-ray photoelectron spectrum (XPS). It counts from the clean face's vacuum level, with the substrate's own lines held where they are on the clean face, as spectra are aligned in practice. A measured spectrum counts from the sample's Fermi level, and so lies several eV lower, so it's the distances between the lines here, the substrate's included, that compare with one. A shift is this line less the other, so that a positive one is a higher binding energy. Its initial-state part is the change in the depth of the shell's Kohn–Sham level without a hole, and its final-state part is the rest, which is negative where the hole is better screened. Satellites, multiplets and vibrations are left out.", "method": "Plane-wave PAW DFT in VASP 6.6.1, in r²SCAN, HSE06 and PBEsol, all on that one structure, with a cutoff of 450 eV, real-space projectors, Gaussian smearing of 0.05 eV, the Γ point, and the Coulomb kernel cut off across the vacuum. The PAW files are F, Hf_sv_GW, O, Si_GW, H, C and N_GW. Each energy is the difference of two self-consistent total energies, with and without the hole (ΔSCF). The hole is spherical and has no spin, and the rest of the core is frozen. The runs have no spin. The electron leaves the slab. Our own classical correction turns the thin slab, with a hole in every cell, into a thick solid with one hole. It treats the hole as a charge in a layered dielectric (after Komsa and Pasquarello, Phys. Rev. Lett. 110, 095505, 2013), whose permittivity is the slab's own answer to a field in r²SCAN. With a hole the bands' fillings are held, with few or no empty bands, so VASP's warnings of too few bands and of their order are expected. The energy is minimised until a step gains under 3 meV, or for at most 16 steps (twice, if those still gain over 30), in PBEsol from the ground state's orbitals, and then in each other functional from the last one's. That aims at the state which grows out of the ground state, though where the hole pulls an empty level down, electrons can drift into it. Charges are Bader's, from critic2, and count the hole's own. They're only a rough guide to a shift, since a hole makes its atom's basin swell, and the border between two atoms of one element moves easily. So a species' gain of Bader electrons overstates what the hole draws from the slab, most of all where its atom is bonded to the surface. A bond here is a distance within about 0.4 Å of the sum of two covalent radii.", "scale": "The calculation gives only differences, so each functional is made to match one measured line of each element, which no shift depends on: Si 2p3/2 at 107.1 eV in SiH4 gas (our estimate from the 107.3 eV that Ozaki et al., 2016 give for Si 2p, which we take for the doublet's centre); N 1s at 405.52 eV in NH3 gas (as given by Jana and Herbert, 2023); C 1s at 290.84 eV in CH4 gas (as given by Wang and Chong, 2025); Hf 4f7/2 at 14.2 eV from the Fermi level in hafnium (as given by the X-Ray Data Booklet), with HSE06 made to match r²SCAN on HfCl4 gas instead; F 1s at 694.31 eV in HF gas (as given by Beach, 1985); O 1s at 539.9 eV in H2O gas (as given by Ozaki et al., 2016). ", "known_errors": "Our lab check was on OH, water and small molecules on oxides, half of them on TiO₂. r²SCAN missed 14 measured shifts between two lines of one element in one sample by 0.30 eV on average, or 11% of their mean size (HSE06 by 0.31 eV and PBEsol by 0.29 eV), and by 1.1 at most, and had the right sign in 14 of the 14 of 0.2 eV or more. It missed 4 distances between lines of unlike elements by 0.34 eV on average, or 0.16% (HSE06 by 0.26 eV and PBEsol by 0.53 eV), and by 0.5 at most. That met our own marks. It had no case like this one, with such a species on this sort of substrate, so these values' errors may be larger. A transition metal's own line in a compound is less sure: r²SCAN missed 6 measured shifts of Ti, Cr, Fe and Co between gases by 0.45 eV on average, or 18% (HSE06 by 0.30 eV). The scale of Hf is set in a metallic crystal, and carries over to other materials less well. On such scales r²SCAN's binding energies of gases were off from measurements by -0.1 to +0.1 eV for Sn, -1.2 to -0.3 eV for Ti, -1.1 to -0.3 eV for Cr, +0.3 to +0.4 eV for Fe and +0.2 to +0.9 eV for Co (at most 0.3%), and no other element was tested. A distance between such a line and another element's has that error too, and shifts between like compounds should be surer. On the molecules by which we chose the PAW files, r²SCAN's shifts differed on average from those of all-electron PySCF, whose whole core relaxes, by 0.18 eV for Si (7%; 6 molecules; 0.11 eV in the final-state part alone), 0.04 eV for N (1%; 8 molecules; 0.02 eV in the final-state part alone), 0.05 eV for C (1%; 10 molecules; 0.03 eV in the final-state part alone), 0.04 eV for Hf (2%; 3 molecules; 0.25 eV in the final-state part alone), 0.03 eV for F (3%; 8 molecules; 0.01 eV in the final-state part alone) and 0.03 eV for O (2%; 8 molecules; 0.05 eV in the final-state part alone). In tests on a few insulators and semiconductors, a line moved by 0.03 eV on average and 0.16 at most with the holes twice as far apart, at the same coverage (21 holes, in PBEsol); by 0.03 eV on average and 0.10 at most with a thicker slab (9 holes, in PBEsol); by 0.01 eV on average and 0.08 at most with a finer k-mesh (15 holes, in PBEsol); by 0.03 eV on average and 0.13 at most with a cutoff of 600 eV and exact projectors (9 holes, in r²SCAN). Between our thin slabs of one compound, the distance of the substrate's own lines from each other varies by up to about 0.4 eV (0.7 in SrTiO₃). No shift of a surface species from a free molecule was checked against measurements, and such a one also has the error of the face's vacuum level. The lines are for this coverage, and include the field of the species in the other cells. In three PBEsol tests outside metals, a quarter of the coverage moved a line by 0.14 to 0.37 eV, or 14 to 27% of the species' change to the vacuum level. A line also depends on its structure: bonds 0.02 Å shorter moved one molecule's Hf 4f by 0.22 eV.", "substrate": {"about": "Its own lines are of a hole on one atom near the clean slab's middle, which is only 5 Å under its outermost atoms, moved by their initial-state shifts to the mean of that element's atoms there.", "binding_energy_eV": {"Hf 4f7/2": {"r²SCAN": 23.8, "HSE06": 23.9, "PBEsol": 23.3}, "O 1s": {"r²SCAN": 537.84, "HSE06": 537.95, "PBEsol": 537.83}}, "standard_deviation_of_those_atoms'_levels_in_r²SCAN_eV": {"Hf": 0.08, "O": 0.21}, "electronic_permittivity_in_the_slab's_middle_in_r²SCAN": 4.4, "change_of_the_vacuum_level_from_the_clean_face's_in_r²SCAN_eV": -0.73}, "lines": [{"line": "Si 2p3/2", "atom": "Si1", "which_is": "Si in SiH3(NiPr2), bonded to 3 H and N", "atoms_like_it_with_itself": 1, "bond_lengths_ang": {"H": [1.47, 1.48, 1.56], "N": [1.68]}, "height_over_the_clean_face's_outermost_heavy_atom_ang": 1.3, "binding_energy_eV": {"r²SCAN": 106.84, "HSE06": 106.92, "PBEsol": 106.74}, "shifts": [{"from": "free SiH3(NiPr2)'s Si bonded to 3 H and N", "eV": {"r²SCAN": 0.42, "HSE06": 0.48, "PBEsol": 0.36}, "initial-state_part_in_r²SCAN_eV": 1.6, "final-state_part_in_r²SCAN_eV": -1.18}], "in_r²SCAN": {"bader_charge_without_and_with_the_hole_e": [2.74, 2.08], "species'_gain_of_bader_electrons_with_the_hole": 0.12, "correction_for_the_hole's_images_already_included_eV": 2.89}}, {"line": "N 1s", "atom": "N2", "which_is": "N in SiH3(NiPr2), bonded to 2 C and Si", "atoms_like_it_with_itself": 1, "bond_lengths_ang": {"C": [1.48, 1.48], "Si": [1.68]}, "height_over_the_clean_face's_outermost_heavy_atom_ang": 2.4, "binding_energy_eV": {"r²SCAN": 403.85, "HSE06": 403.89, "PBEsol": 404.01}, "shifts": [{"from": "free SiH3(NiPr2)'s N bonded to 2 C and Si", "eV": {"r²SCAN": 0.22, "HSE06": 0.23, "PBEsol": 0.2}, "initial-state_part_in_r²SCAN_eV": 1.32, "final-state_part_in_r²SCAN_eV": -1.1}], "in_r²SCAN": {"bader_charge_without_and_with_the_hole_e": [-1.56, -1.34], "species'_gain_of_bader_electrons_with_the_hole": 0.11, "correction_for_the_hole's_images_already_included_eV": 3.0}}, {"line": "C 1s", "atom": "C3", "which_is": "C in SiH3(NiPr2), bonded to H, N and 2 C", "atoms_like_it_with_itself": 2, "bond_lengths_ang": {"H": [1.09], "N": [1.48], "C": [1.53, 1.53]}, "height_over_the_clean_face's_outermost_heavy_atom_ang": 3.1, "binding_energy_eV": {"r²SCAN": 291.37, "HSE06": 291.42, "PBEsol": 291.42}, "shifts": [{"from": "free SiH3(NiPr2)'s C bonded to H, N and 2 C", "eV": {"r²SCAN": 0.01, "HSE06": 0.01, "PBEsol": -0.01}, "initial-state_part_in_r²SCAN_eV": 0.83, "final-state_part_in_r²SCAN_eV": -0.82}], "in_r²SCAN": {"bader_charge_without_and_with_the_hole_e": [0.43, -0.72], "species'_gain_of_bader_electrons_with_the_hole": 0.08, "correction_for_the_hole's_images_already_included_eV": 3.09}}, {"line": "C 1s", "atom": "C4", "which_is": "C in SiH3(NiPr2), bonded to 3 H and C", "atoms_like_it_with_itself": 4, "bond_lengths_ang": {"H": [1.09, 1.09, 1.1], "C": [1.53]}, "height_over_the_clean_face's_outermost_heavy_atom_ang": 2.1, "binding_energy_eV": {"r²SCAN": 290.07, "HSE06": 290.08, "PBEsol": 290.07}, "shifts": [{"from": "free SiH3(NiPr2)'s C bonded to 3 H and C", "eV": {"r²SCAN": -0.23, "HSE06": -0.23, "PBEsol": -0.26}, "initial-state_part_in_r²SCAN_eV": 0.69, "final-state_part_in_r²SCAN_eV": -0.92}], "in_r²SCAN": {"bader_charge_without_and_with_the_hole_e": [0.0, -1.09], "species'_gain_of_bader_electrons_with_the_hole": 0.07, "range_of_the_like_atoms'_initial-state_shifts_from_this_one_eV": [-0.19, 0.08], "correction_for_the_hole's_images_already_included_eV": 2.99}}, {"line": "Hf 4f7/2", "atom": "Hf5", "which_is": "surface Hf bonded to 3 O, 4 F and H", "atoms_like_it_with_itself": 1, "bond_lengths_ang": {"O": [1.96, 2.03, 2.25], "F": [2.04, 2.06, 2.13, 2.38], "H": [2.15]}, "height_over_the_clean_face's_outermost_heavy_atom_ang": -2.2, "doubt": "Its energy was slow to settle, probably as electrons drifted into a level that the hole pulls down. So every functional's value may include some or all of that transfer, and a measured line may be split, or lie higher. ", "binding_energy_eV": {"r²SCAN": 24.33, "HSE06": 24.56, "PBEsol": 23.93}, "shifts": [{"from": "the substrate's own line", "eV": {"r²SCAN": 0.53, "HSE06": 0.67, "PBEsol": 0.64}, "initial-state_part_in_r²SCAN_eV": 0.63, "final-state_part_in_r²SCAN_eV": -0.1}], "in_r²SCAN": {"bader_charge_without_and_with_the_hole_e": [2.67, 2.72], "correction_for_the_hole's_images_already_included_eV": 2.67}}, {"line": "F 1s", "atom": "F6", "which_is": "surface F bonded to Hf", "atoms_like_it_with_itself": 1, "bond_lengths_ang": {"Hf": [1.92]}, "height_over_the_clean_face's_outermost_heavy_atom_ang": -0.5, "binding_energy_eV": {"r²SCAN": 691.15, "HSE06": 691.14, "PBEsol": 691.06}, "in_r²SCAN": {"bader_charge_without_and_with_the_hole_e": [-0.69, 0.04], "correction_for_the_hole's_images_already_included_eV": 2.56}}, {"line": "Hf 4f7/2", "atom": "Hf7", "which_is": "surface Hf bonded to 4 F and 4 O", "atoms_like_it_with_itself": 1, "bond_lengths_ang": {"F": [1.9, 2.07, 2.2, 2.22], "O": [2.1, 2.14, 2.27, 2.42]}, "height_over_the_clean_face's_outermost_heavy_atom_ang": -2.2, "doubt": "Its energy was slow to settle, probably as electrons drifted into a level that the hole pulls down. So every functional's value may include some or all of that transfer, and a measured line may be split, or lie higher. ", "binding_energy_eV": {"r²SCAN": 24.61, "HSE06": 24.9}, "shifts": [{"from": "the substrate's own line", "eV": {"r²SCAN": 0.81, "HSE06": 1.0}, "initial-state_part_in_r²SCAN_eV": 0.66, "final-state_part_in_r²SCAN_eV": 0.15}], "in_r²SCAN": {"bader_charge_without_and_with_the_hole_e": [2.73, 2.8], "correction_for_the_hole's_images_already_included_eV": 2.66}}], "agreement_of_the_functionals": {"shifts_whose_sign_they_agree_on": 5, "shifts_whose_sign_they_disagree_on": 0, "other_shifts_within_0.1_eV_of_zero_in_one_or_more": 1, "their_mean_span": "0.10 eV, or 26% of the shifts' mean size"}, "clean_face's_top_atoms'_binding_energies_in_r²SCAN_eV": ["F bonded to Hf, 0.0 Å deep: 690.96", "Hf bonded to 5 F and 3 O, 1.8 Å deep: 24.59", "F bonded to 2 Hf, 0.9 Å deep: 692.22", "F bonded to 3 Hf, 1.4 Å deep: 693.89", "Hf bonded to 5 F and 4 O, 2.1 Å deep: 25.17", "Hf bonded to 3 O and 4 F, 2.2 Å deep: 24.73", "Hf bonded to 3 F and 4 O, 2.7 Å deep: 24.60"], "structure": {"about": "In Å, with z along the outward normal. The atoms with lines are numbered, and the rest of the species and the slab's nearest atoms follow.", "cell_ang": [[11.87, 0.0, 0.0], [-4.945, 11.033, 0.0], [0.0, 0.0, 26.0]], "atoms": ["Si1 0.00 0.00 0.00", "N2 -1.16 0.54 1.10", "C3 -2.07 -0.41 1.78", "C4 -2.81 -1.28 0.77", "Hf5 0.18 -0.44 -3.45", "F6 -4.60 3.09 -1.78", "Hf7 -2.29 1.86 -3.50", "H -0.56 -0.18 -1.44", "H 0.51 -1.35 0.30", "H 1.04 1.03 -0.20", "C -0.96 2.36 2.76", "C -1.36 1.98 1.34", "C -2.78 2.45 1.01", "C -1.34 -1.25 2.82", "H -1.60 1.85 3.49", "H 0.07 2.08 2.96", "H -1.08 3.43 2.92", "H -0.68 2.50 0.65", "H -3.50 2.11 1.76", "H -3.10 2.10 0.04", "H -2.81 3.54 1.01", "H -2.81 0.21 2.30", "H -2.10 -1.92 0.22", "H -3.35 -0.67 0.05", "H -3.52 -1.94 1.27", "H -0.81 -0.61 3.53", "H -2.05 -1.87 3.37", "H -0.62 -1.91 2.35", "F -2.68 0.92 -1.90", "Hf -5.54 3.27 -3.44", "O -0.24 1.46 -3.29", "O 0.11 -0.88 -5.43", "F 1.65 -0.92 -2.12", "F -1.00 -2.01 -2.82", "F -1.55 3.28 -2.19", "F 2.12 0.04 -4.18", "O -1.92 -0.13 -4.20", "F -3.49 3.65 -3.95", "F -4.43 1.29 -3.67", "O -2.67 1.86 -5.74", "F 1.24 -2.54 -3.79", "O -1.04 3.67 -4.50", "F -5.40 0.11 -1.25", "F -6.73 1.76 -2.73", "F -3.96 -1.55 -2.40", "F 0.86 3.76 -1.25", "F 2.28 2.09 -2.43", "F -4.84 7.40 -1.25", "O -5.96 5.17 -3.14", "F -3.29 5.85 -2.41", "F -2.38 -3.91 -2.24", "Hf 0.55 3.30 -3.06"]}, "run_times": ["the ground state of a slab in VASP, in PBEsol and then r²SCAN and then HSE06, with its answer to a field (157 atoms): 5,091 s on 16 vCPUs (AMD EPYC).", "a core hole of a slab in VASP, in PBEsol and then r²SCAN and then HSE06, 7 runs (157 atoms): 3,333 to 7,296 s each on 16 vCPUs (AMD EPYC, Intel Xeon)."]}